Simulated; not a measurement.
{"formula": "LaRuSn", "space_group": "C2/m", "property": "optical response and colour of a metal", "method": {"name": "r²SCAN", "program": "dft", "known_error": "In our tests on 21 metals, its reflectance near 633 nm missed the measured one by 4 percentage points in the median, but by 19 to 28 in copper, TiN and AuAl₂, and in an earlier test by 38 in VN."}, "notes": ["The spectrum is that of independent particles, without local fields or spin–orbit coupling. The free electrons' damping isn't calculated, but taken as 0.1 eV. The transitions between bands are smeared by 0.1 eV, and their lifetimes, which would smooth peaks and dips, are left out.", "A reflectance is a flat surface's at normal incidence, and the colour is that of its mirror reflection in daylight. They and ε are means over polarisations. The film is free-standing and has that mean ε, and the sunlight is AM1.5G. The sphere is far smaller than the wavelength, and a value for a range is a mean over photon energy. The dip is the lowest clear local minimum from 390 to 750 nm, and its place is only rough.", "r²SCAN misplaces the f levels of La, so the transitions from or to them are unreliable.", "The lowest plasmon is taken as the first energy at which ε₁ rises through zero with an ε₂ under 2, or under 5 if that zero is sharp. The strongest peak of energy loss can lie far higher. Over 8 eV ε₁ often grazes zero, so the plasmon can be many eV wide, and another zero could have counted. Its energy hasn't been tested against measurement."], "values": {"unscreened_plasma_energy_of_free_electrons_eV": 2.42, "least_unscreened_plasma_energy_over_polarisations_eV": 2.06, "polarisation_of_plasmon_and_onset": "in the direction in which the crystal conducts best", "lowest_plasmon_eV": 14.49, "interband_onset_eV": null, "reflectance_percent": {"450 nm": 43, "550 nm": 49, "633 nm": 51, "650 nm": 51}, "permittivity_at_633_nm": {"ε1": 4.6, "ε2": 22}, "dip_in_reflectance": {"wavelength_nm": 440, "reflectance_percent": 42}, "interband_ε2": {"0.5 eV": 36, "0.75 eV": 27, "1 eV": 25, "1.25 eV": 22, "1.5 eV": 25, "2 eV": 22, "3 eV": 15, "5 eV": 10}, "colour_CIELAB": {"L*": 75, "a*": 0, "b*": 6, "C*": 6}, "sunlight_absorbed_by_an_opaque_piece_percent": 49, "daylight_through_a_10_nm_film_percent": 24, "width_of_hyperbolic_range_eV": 0.0, "absorption_of_a_small_sphere_in_water_um2_per_um3": {"400 to 700 nm": 13, "700 to 1350 nm": 5.0}, "mean_interband_ε2_from_800_to_2500_nm": 26}, "structure": {"cell": {"a": 11.87, "b": 4.865, "c": 5.178, "beta": 104.31}, "sites": [["La", "4i", 0.13, 0, 0.3288], ["Ru", "4i", 0.1882, 0, 0.8498], ["Sn", "4i", 0.4085, 0, 0.1744]], "relaxed_in": "r²SCAN", "starting_structure": "a calculated one from the Open Quantum Materials Database"}, "ground_state": {"method": "r²SCAN", "program": "dft", "energy_above_hull_meV_per_atom": 0, "magnetic_order": "none"}, "notes_on_the_results": {"notes": ["The free electrons' plasma energy is 2.42 eV (2.9 nearly perpendicular to the ab plane, 2.2 at 6° from a and 2.1 along b). The plasmon is given for light polarised in the direction in which the crystal conducts best. That polarisation's ε₁ first rises through zero at 0.55 eV, but with an ε₂ of 34 that is too damped to count as a plasmon. The lowest zero that is sharp, or has little loss, is the plasmon at 14.49 eV.", "For light polarised in the direction in which the crystal conducts best, the ε₂ of the transitions between bands is already over 1 at 0.3 eV, the lowest energy that is looked at, so no onset is given. A clear window, in which it stays under 1 just above the plasmon, is looked for only where the plasmon lies under 5 eV.", "At 633 nm, by axis, ε is 0.03 + 27i at 46° from c, 4.0 + 16i along b and 9.9 + 23i at 31° from a. Depending on the polarisation, the reflectance runs from 45 to 60%, a contrast of 16 points by the unrounded values.", "The absorption of a small sphere of it in water has no strong, clear peak between 0.5 and 5 eV, but rises to 52 μm² per μm³ by 5 eV. The sphere's plasmon needs ε₁ near −3.5 and a small ε₂.", "From 3.12 eV to 4.21 eV, ε₁ is negative for one polarisation and positive for another, and that is the widest of several such stretches. But to count as hyperbolic it has to be larger in size than ε₂ in both, and no such range is 0.05 eV wide. Within that stretch it comes nearest at 3.72 eV, where ε is −2.1 + 16i along c and 3.2 + 12i perpendicular to the bc plane."]}, "run_times": {"this_property": ["r²SCAN single point with independent-particle optics (6 atoms, 420 k-points, 75 empty bands): 54 min on 4 vCPUs (AMD EPYC)."]}}